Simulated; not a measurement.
{"formula": "KGaBr4", "space_group": "R3c", "property": "spin–orbit splittings at the band edges", "method": {"name": "r²SCAN with spin–orbit coupling", "program": "dft", "known_error": "In our tests on 11 semiconductors with no atom heavier than tellurium, r²SCAN's split-off energies were typically 5% under the measured ones (in Carrier and Wei, arXiv:cond-mat/0403409), while its gaps are usually too narrow, and its spin splittings have had only one test against measurement (Sakano et al., arXiv:1205.3005)."}, "notes": ["The bands, and so the gap, were made self-consistent with spin–orbit coupling, with no atom moved.", "The remaining notes are on the crystal's structure and ground state.", "The gap of a halide in r²SCAN+rVV10 is typically 25 to 35% too narrow, by our tests."], "values": {"r²SCAN_gap_without_the_coupling_eV": 4.21, "r²SCAN_gap_with_the_coupling_eV": 4.09, "valence_top_at": "Γ", "conduction_bottom_at": "Γ", "valence_spin_splitting_meV": 0, "valence_spin_splitting_coefficient_α_eV_Å": "under 0.05", "conduction_spin_splitting_meV": 0, "conduction_spin_splitting_coefficient_α_eV_Å": "under 0.05"}, "structure": {"cell": {"a": 21.705, "c": 8.762}, "sites": [["K", "18b", 0.0077, 0.2116, 0], ["Ga", "18b", 0.0114, 0.2015, 0.517], ["Br", "18b", 0.0352, 0.12, 0.3968], ["Br", "18b", 0.0485, 0.4905, 0.3282], ["Br", "18b", 0.0662, 0.3884, 1.0015], ["Br", "18b", 0.1933, 0.4414, 0.3487]], "relaxed_in": "r²SCAN+rVV10", "starting_structure": "a calculated one from the Materials Project"}, "ground_state": {"method": "r²SCAN+rVV10", "program": "dft", "energy_above_hull_meV_per_atom": 0, "magnetic_order": "none"}, "notes_on_the_results": {"notes": ["Without the coupling, neither edge is a threefold level that lies clear of the other bands, so no split-off energy is given.", "Spins at the valence edge: the band's two branches lie within 1 meV of each other. Near Γ they have no splitting that is linear in k, or one with a coefficient under 0.05 eV Å. The fit gives about 0.011, which is too small to be resolved here.", "Spins at the conduction edge: the band's two branches lie within 1 meV of each other. Near Γ they have no splitting that is linear in k, or one with a coefficient under 0.05 eV Å."]}, "run_times": {"this_property": ["r²SCAN single point, 2 runs (36 atoms): 13 s (3×3×3 k-mesh) and 23 s (45 k-points) on 16 vCPUs (AMD EPYC).", "r²SCAN single point with band energies, 2 runs (36 atoms, 3×3×3 k-mesh): 20 s (bands at 3 k-points) and 54 s (bands at 26 k-points) on 16 vCPUs (AMD EPYC).", "r²SCAN+SOC single point with band energies (36 atoms, 3×3×3 k-mesh, with a search for the band edges over many further k-points): 5.5 min on 16 vCPUs (AMD EPYC).", "Together these used 2.0 vCPU-hours."]}}